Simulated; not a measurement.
{"material": "amorphous Si₆₄N₃₆ at 2.362 g/cm³", "family": "covalent amorphous films", "design": {"base": "Si", "second": "N", "second_percent": 36, "third": null, "third_percent": 0, "fourth": null, "fourth_percent": 0, "packing": 88}, "nominal_atomic_percent": {"N": 36.0, "Si": 64.0}, "method": "One cell of this glass, which learned potentials quenched from the melt and DFT then relaxed. One cell's values scatter about the glass's. Springs hindered gas molecules from forming while it was hot, and where there is Si they also hinder any O from bonding to C or H. The density is an input. So fast a quench leaves far more dangling bonds than a real film has, and the composition may really crystallise or unmix. VASP then calculated the cells in r²SCAN+rVV10 at one k-point, without spin. A cell counts as relaxed if no force is over 0.15 eV/Å. A learned potential proposes how the ions follow a strain or a field, and directions in which it slides are pinned. That can leave one cell's modulus a fifth too high. The moduli are Voigt's averages, an upper bound. Neighbours are counted within 0.4 Å of the sum of their covalent radii but not across four-membered rings, and their means are over the atoms other than hydrogen. The mean bond length averages each kind of bond's median, and leaves out bonds to hydrogen. The formation energy is from the elements' crystals and molecules, whose runs had their own cutoff and k-meshes, with no correction. The electrons' responses are plain r²SCAN's. The spectrum is of independent electrons on a finer mesh, with the empty bands raised by HSE06's shift. The index is at 633 nm, from ε∞ in a finite field, with that spectrum's dispersion. A defect's absorption can pull a cell's index below √ε∞.", "check_against_measurements": {"summary": "Against measurements on deposited films, at their measured densities, this method's mean error, and its root-mean-square error in a change, were: Young's modulus 15% high and 31% (9 cases, and 4 with no value); index 31% high and 76% (10 cases, and 7 with no value); dielectric constant κ 4% low and 23% (13 cases, and 1 with no value). Over amorphous materials of all sorts, they were 1% high and 2% for 50 bond lengths, and 1% high and 13% for 53 coordination numbers. The index did no better than predicting no change. No formation energy or thermal conductivity was compared.", "properties": {"Young's modulus": {"bar": "missed, with an error in a change of 31%, against a bar of 22% and 143% for predicting no change", "least_change_taken_as_resolved": "37%"}, "dielectric constant κ": {"bar": "missed, with an error in a change of 23%, against a bar of 15% and 40% for predicting no change", "least_change_taken_as_resolved": "27%"}, "mean bond length": {"bar": "missed, with an error in a change of 2.7% among films, against a bar of 2% and 22% for predicting no change", "least_change_taken_as_resolved": "4%"}, "mean coordination number": {"bar": "missed, with an error in a change of 13% (15% among films), against a bar of 10% and 69% for predicting no change", "least_change_taken_as_resolved": "17%"}}, "failed": {"refractive index": "an error in a change of 76%, against a bar of 3.5% and 18% for predicting no change"}}, "atoms_in_the_cell": {"N": 36, "Si": 64}, "density_g_per_cm3": 2.362, "youngs_modulus_gpa": 148.36, "mean_coordination": 3.64, "mean_bond_length_angstrom": 2.012, "formation_energy_ev_per_atom": -0.47, "pressure_gpa": -2.769, "static_dielectric_constant": 10.425, "refractive_index": 3.118, "bulk_modulus_gpa": 91.112, "shear_modulus_gpa": 60.377, "electronic_dielectric_constant": 7.53, "hse06_gap_between_levels_at_gamma_ev": 1.433, "failures": [], "structure_from_the_learned_potential": {"cubic_cell_side_angstrom": 11.74, "positions_angstrom": {"N": [[0.589, 9.854, 5.361], [6.33, 1.94, 3.655], [1.724, 0.73, 4.696], [0.223, 11.143, 9.593], [9.37, 7.936, 11.359], [7.582, 5.358, 8.342], [5.782, 3.14, 11.005], [7.319, 2.753, 1.163], [9.236, 10.397, 10.099], [9.675, 1.098, 8.775], [9.858, 11.16, 5.262], [10.828, 7.266, 5.384], [8.854, 0.744, 2.958], [3.566, 10.203, 1.435], [1.473, 7.185, 4.281], [10.811, 1.934, 4.749], [3.627, 7.467, 0.878], [4.921, 0.406, 11.572], [3.308, 1.207, 2.277], [11.419, 11.312, 3.049], [0.117, 0.524, 6.945], [6.849, 11.736, 1.723], [6.955, 9.931, 11.413], [7.691, 10.043, 3.865], [10.477, 9.866, 7.61], [2.174, 9.2, 10.899], [8.51, 3.336, 9.985], [5.604, 1.421, 6.276], [7.161, 11.531, 8.255], [0.051, 10.16, 0.446], [9.188, 3.452, 7.043], [2.194, 0.298, 11.54], [7.569, 0.853, 10.79], [4.919, 1.696, 8.806], [9.214, 10.081, 1.417], [11.287, 8.482, 2.691]], "Si": [[1.118, 10.933, 4.022], [10.965, 10.064, 1.839], [6.529, 11.574, 0.063], [4.41, 2.711, 5.825], [8.617, 2.465, 8.37], [3.65, 2.737, 8.1], [1.347, 2.556, 9.115], [8.547, 6.454, 0.118], [5.575, 0.711, 4.698], [6.114, 6.16, 8.787], [8.365, 6.453, 2.874], [6.367, 1.325, 7.858], [0.705, 4.669, 8.363], [10.217, 0.518, 3.947], [10.624, 6.016, 8.894], [10.097, 7.904, 3.856], [0.573, 4.085, 6.043], [9.045, 9.664, 4.862], [3.321, 1.133, 4.064], [7.414, 1.521, 2.377], [2.725, 4.747, 2.551], [3.311, 2.762, 1.472], [9.001, 8.972, 7.106], [3.526, 0.077, 0.906], [8.683, 5.048, 9.763], [7.451, 2.548, 11.125], [6.991, 10.069, 7.319], [6.108, 3.56, 4.289], [2.826, 9.665, 2.943], [5.702, 8.927, 10.713], [2.431, 2.005, 11.094], [2.217, 6.289, 9.142], [11.488, 0.81, 8.635], [4.085, 5.047, 8.417], [6.418, 6.73, 11.02], [5.069, 5.039, 2.752], [4.092, 8.217, 6.532], [1.345, 7.625, 10.912], [1.133, 10.718, 11.085], [6.087, 7.224, 3.184], [8.214, 4.624, 4.489], [8.451, 0.048, 9.484], [6.343, 10.321, 4.933], [10.092, 3.366, 5.47], [1.966, 5.54, 4.673], [5.173, 6.795, 1.123], [8.156, 10.929, 2.456], [2.121, 6.585, 1.132], [5.644, 3.432, 0.997], [0.626, 8.089, 5.533], [3.609, 9.046, 0.115], [8.71, 9.561, 11.538], [5.623, 8.444, 8.296], [4.701, 1.839, 10.52], [10.738, 9.925, 9.329], [9.862, 6.857, 6.81], [3.562, 5.952, 6.324], [8.405, 5.061, 6.814], [11.175, 10.786, 6.34], [1.204, 7.933, 2.733], [10.85, 7.848, 10.365], [4.631, 8.847, 4.352], [0.588, 1.67, 5.674], [2.032, 7.626, 7.284]]}}, "structure_relaxed_by_dft": {"cubic_cell_side_angstrom": 11.74, "positions_angstrom": {"N": [[0.601, 9.866, 5.36], [6.32, 1.917, 3.679], [1.718, 0.743, 4.666], [0.224, 11.147, 9.59], [9.373, 7.946, 11.327], [7.575, 5.369, 8.317], [5.748, 3.121, 11.044], [7.298, 2.761, 1.192], [9.24, 10.413, 10.106], [9.672, 1.107, 8.775], [9.889, 11.156, 5.24], [10.847, 7.283, 5.376], [8.856, 0.734, 2.958], [3.585, 10.2, 1.438], [1.49, 7.207, 4.289], [10.82, 1.929, 4.732], [3.642, 7.462, 0.846], [4.913, 0.398, 11.572], [3.318, 1.213, 2.276], [11.431, 11.298, 3.03], [0.117, 0.538, 6.944], [6.848, 11.734, 1.731], [6.965, 9.933, 11.418], [7.713, 10.019, 3.873], [10.464, 9.881, 7.609], [2.187, 9.204, 10.906], [8.451, 3.346, 9.964], [5.578, 1.37, 6.283], [7.152, 11.513, 8.258], [0.029, 10.128, 0.416], [9.157, 3.45, 7.032], [2.18, 0.3, 11.564], [7.556, 0.857, 10.799], [4.921, 1.701, 8.814], [9.217, 10.075, 1.418], [11.314, 8.477, 2.688]], "Si": [[1.127, 10.925, 4.01], [10.971, 10.041, 1.828], [6.524, 11.573, 0.072], [4.405, 2.684, 5.847], [8.6, 2.46, 8.358], [3.656, 2.752, 8.114], [1.356, 2.57, 9.108], [8.547, 6.463, 0.088], [5.56, 0.67, 4.695], [6.091, 6.138, 8.777], [8.397, 6.444, 2.86], [6.361, 1.301, 7.854], [0.698, 4.68, 8.382], [10.232, 0.513, 3.925], [10.621, 6.029, 8.866], [10.12, 7.899, 3.827], [0.575, 4.079, 6.064], [9.088, 9.658, 4.847], [3.32, 1.125, 4.058], [7.408, 1.517, 2.398], [2.72, 4.794, 2.579], [3.264, 2.788, 1.497], [9.017, 8.982, 7.074], [3.53, 0.076, 0.918], [8.679, 5.052, 9.736], [7.428, 2.552, 11.137], [6.998, 10.035, 7.327], [6.098, 3.537, 4.325], [2.856, 9.654, 2.941], [5.714, 8.935, 10.704], [2.397, 2.003, 11.113], [2.201, 6.307, 9.152], [11.494, 0.824, 8.638], [4.045, 5.07, 8.425], [6.413, 6.729, 11.016], [5.068, 5.053, 2.808], [4.049, 8.299, 6.562], [1.339, 7.634, 10.898], [1.134, 10.708, 11.086], [6.11, 7.208, 3.2], [8.215, 4.621, 4.461], [8.439, 0.055, 9.49], [6.361, 10.305, 4.933], [10.095, 3.356, 5.472], [1.974, 5.576, 4.729], [5.184, 6.799, 1.132], [8.155, 10.913, 2.46], [2.12, 6.596, 1.113], [5.616, 3.425, 1.029], [0.646, 8.101, 5.545], [3.637, 9.051, 0.105], [8.72, 9.571, 11.54], [5.599, 8.439, 8.311], [4.675, 1.826, 10.527], [10.734, 9.934, 9.332], [9.869, 6.86, 6.785], [3.625, 5.999, 6.313], [8.408, 5.066, 6.794], [11.185, 10.791, 6.343], [1.23, 7.933, 2.731], [10.854, 7.842, 10.333], [4.647, 8.831, 4.359], [0.589, 1.673, 5.669], [2.019, 7.597, 7.28]]}}, "run_times": ["melt and quenches on learned NEPs in LAMMPS, and an anneal on PET-MAD-S 1.6, 6 runs (100 atoms): 4,625 to 4,696 s each on 4 vCPUs (AMD EPYC).", "r²SCAN+rVV10 relaxation in VASP, 6 runs (100 atoms): 358 to 755 s each on 16 vCPUs (AMD EPYC, Intel Xeon).", "r²SCAN response to a field in VASP, with no result: 69 s on 16 vCPUs (AMD EPYC).", "r²SCAN+rVV10 elastic constants in VASP, 6 runs (100 atoms): 1,172 to 1,982 s each on 16 vCPUs (AMD EPYC, Intel Xeon).", "HSE06 levels in VASP, 4 runs (100 atoms): 74 to 850 s each on 16 vCPUs (AMD EPYC).", "r²SCAN optical spectrum in VASP, 4 runs (100 atoms): 450 to 823 s each on 16 vCPUs (AMD EPYC).", "r²SCAN response to a field in VASP, 3 runs (100 atoms): 1,737 to 2,135 s each on 16 vCPUs (AMD EPYC).", "r²SCAN response to a field in VASP (again, by damped steps, as the Born charges had missed their sum rule), 2 runs (100 atoms): 2,295 to 3,879 s each on 16 vCPUs (AMD EPYC, Intel Xeon).", "r²SCAN+rVV10 force constants in VASP, 2 runs (100 atoms): 673 to 826 s each on 16 vCPUs (AMD EPYC).", "r²SCAN+rVV10 force constants in VASP, with no result: 358 s on 16 vCPUs (Intel Xeon)."]}